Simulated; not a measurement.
{"formula": "V2Te2O9", "space_group": "P2_1/c", "property": "Bader charges", "method": {"name": "r²SCAN, with Bader's analysis of the density", "program": "our DFT code", "known_error": "In our tests on over 100 crystals, our DFT code's and VASP's mean charges of an element differed by 0.01 e in the median, and by about 0.3 e at most, in perchlorates, where our DFT code's match a calculation with all the electrons."}, "notes": ["Sites are numbered by element in the order of the structure's list, and are given only where an element's atoms differ by 0.05 e or more.", "A Bader charge is not an oxidation state: in a salt it's usually smaller, and in an alloy it also counts how the atoms share the space.", "Our own script averages the atoms' charges, and gives any maximum of the density on a bond between two like atoms of a non-metal or metalloid to those atoms.", "The values leave out spin–orbit coupling.", "The remaining notes are on the crystal's structure and ground state.", "In our tests on thirteen oxides of pentavalent V, the gap in r²SCAN was from 13% narrower than the measured one to 30% wider, and more often wider."], "structure": {"cell": {"a": 7.23, "b": 9.583, "c": 10.112, "beta": 93.96}, "sites": [["V", "4e", -0.0012, 0.249, 0.0397], ["V", "4e", 0.2915, 0.537, 0.2645], ["Te", "4e", 0.1377, 0.0205, 0.2881], ["Te", "4e", 0.4565, 0.2207, 0.5623], ["O", "4e", 0.0727, 0.6378, 0.57], ["O", "4e", 0.0611, 0.6394, 0.3058], ["O", "4e", 0.0951, 0.0601, 0.6739], ["O", "4e", 0.1695, 0.1512, 0.4292], ["O", "4e", 0.1906, 0.6417, 0.9498], ["O", "4e", 0.2435, 0.1963, 0.125], ["O", "4e", 0.3472, 0.0422, 0.8983], ["O", "4e", 0.4081, 0.7024, 0.2802], ["O", "4e", 0.4452, 0.0418, 0.6433]], "relaxed_in": "r²SCAN", "starting_structure": "a measured one from the Crystallography Open Database"}, "values": {"mean_charges_e": {"V": 2.3, "Te": 2.5, "O": -1.07}, "charges_of_unlike_sites_e": {"O1": -0.81, "O2": -1.16, "O3": -1.17, "O4": -1.2, "O5": -1.03, "O6": -1.18, "O7": -0.77, "O8": -1.1, "O9": -1.16}, "mean_basin_volumes_Å3": {"V": 6.9, "Te": 16.8, "O": 14.1}}, "ground_state": {"method": "r²SCAN", "program": "our DFT code", "energy_above_hull_meV_per_atom": 0, "magnetic_order": "none"}, "run_times": {"this_property": ["Our DFT code, r²SCAN single point with Bader charges (52 atoms, 54 k-points): 47 s on 16 vCPUs (AMD EPYC)."]}}